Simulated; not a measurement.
{"formula": "K2HgThI6", "space_group": "R3", "property": "relaxed structure and formation energy", "method": {"name": "r²SCAN+rVV10", "program": "our DFT code"}, "notes": ["A learned potential took the relaxation's first steps, and DFT finished it. No distortion of lower symmetry was looked for, except any that an order of spins or orbitals brings, so the crystal may be unstable against one.", "The values with spin–orbit coupling rest on a further run, with no atom moved. All the others leave it out. In our tests on ThN and ThTe, the coupling raised the formation energy by 0.01 eV per atom in our DFT code, but by 0.06 and 0.03 in VASP.", "The hull is built from a list of measured and predicted phases of these elements, in the same method. Most of those were relaxed by a learned potential and then loosely by DFT, which in a few left the potential's cell as it was.", "In our tests the cohesive energies of Th to Cm missed by up to 1 eV per atom.", "A label such as K1 counts that element's sites, in the structure's order.", "The formation energy is relative to bcc K, solid Hg, fcc Th and solid I₂.", "Our list of phases has no other structure of this formula, so none was compared.", "Thorium has no stable isotope, so this crystal is radioactive.", "The gap of a halide in r²SCAN+rVV10 is typically 25 to 35% too narrow, by our tests.", "With spin–orbit coupling a gap in r²SCAN+rVV10 is usually too narrow, so it needn't be nearer the real one than the gap without."], "structure": {"cell": {"a": 8.31, "c": 24.595}, "sites": [["K", "3a", 0, 0, 0], ["K", "3a", 0, 0, 0.4772], ["Hg", "3a", 0, 0, 0.1527], ["Th", "3a", 0, 0, 0.6519], ["I", "9b", 0.0276, 0.7139, 0.5788], ["I", "9b", 0.0536, 0.3505, 0.3916]], "relaxed_in": "r²SCAN+rVV10", "before_relaxation": {"source": "a calculated one from the Alexandria database", "space_group": "R3", "cell": {"a": 8.783, "c": 24.604}, "sites": [["K", "3a", 0, 0, 0], ["K", "3a", 0, 0, 0.4758], ["Hg", "3a", 0, 0, 0.1648], ["Th", "3a", 0, 0, 0.6599], ["I", "9b", 0.0301, 0.7339, 0.5854], ["I", "9b", 0.0532, 0.3707, 0.3984]]}}, "values": {"formation_energy_eV_per_atom": -1.309, "energy_above_hull_meV_per_atom": 93, "cohesive_energy_eV_per_atom": 3.07, "band_gap_eV": 3.04, "gap_is_direct": false, "least_direct_gap_eV": 3.05, "density_g_per_cm3": 4.31, "volume_Å3_per_atom": 49.03, "magnetic_order": "none", "formation_energy_with_spin_orbit_eV_per_atom": -1.289, "band_gap_with_spin_orbit_eV": 2.92, "least_direct_gap_with_spin_orbit_eV": 2.92, "dimensions_of_bonding": 3, "is_polar": true, "nearest_neighbours_Å": {"Th–I": 3.07, "K–I": 3.44, "K–Hg": 3.75}, "neighbours": {"K1": "6 I (3 at 3.46 and 3 at 3.50 Å) and 1 Hg at 3.75 Å [KI₆ octahedron, angles 79 to 104°]", "K2": "6 I (3 at 3.44 and 3 at 3.53 Å) [KI₆ octahedron, angles 76 to 105°]", "Hg": "1 K at 3.75 Å", "Th": "6 I (3 at 3.07 and 3 at 3.08 Å) [ThI₆ octahedron]", "I1": "1 Th at 3.08 Å and 2 K at 3.50 and 3.53 Å", "I2": "1 Th at 3.07 Å and 2 K at 3.44 and 3.46 Å"}, "lowest_mixture_of_other_formulas": [{"formula": "K2ThI6", "space_group": "P2_1/c", "share_of_atoms": 0.9, "formation_energy_eV_per_atom": -1.558, "structure_is_from": "Alexandria"}, {"formula": "Hg", "share_of_atoms": 0.1}], "energy_above_that_mixture_meV_per_atom": 93}, "notes_on_the_results": {"notes": ["No moments survive from a start with parallel spins.", "The band gap is indirect, from the zone-boundary point k = (0, 0, 1.5) to a point near k = (0.33, 0.27, 0.42). The least direct gap lies at a point near k = (0.23, 0.03, 0.29). Here k is in the reciprocal axes of the conventional cell."], "on_the_method": {"known_error": "On compounds with a large volume per atom in our tests, it missed measured formation enthalpies by 0.06 eV per atom and volumes by 1.7% on average. Its competing phases and elements may have used any of our builds. Put on one zero, their energies agreed within 0.13 meV per atom in nine of ten, but about one magnetic run in fifty ended in another state."}}, "run_times": {"relaxation_and_ground_state": ["The learned potential PET-MAD, first guess at the structure, which DFT may not use (10 atoms): 22 s on 4 vCPUs (Intel Xeon).", "Our DFT code, r²SCAN+rVV10 single point, 2 runs (10 atoms): 21 s (16 k-points) and 39 s (25 k-points, spin-polarised) on 4 vCPUs (Intel Xeon).", "Our DFT code, r²SCAN+rVV10 relaxation, 2 runs (10 atoms): 18 s (98 k-points, 2 steps) and 20 s (25 k-points, 9 steps) on 16 vCPUs (Intel Xeon).", "Our DFT code, r²SCAN+rVV10 single point with band energies, 3 runs (10 atoms, 25 k-points): from 19 s (bands at 35 k-points) to 24 s (bands at 30 k-points) on 16 vCPUs (Intel Xeon), summing to 67 s.", "Our DFT code, r²SCAN+rVV10+SOC single point with band energies, 2 runs (10 atoms, 16 k-points): 17 s (bands at 9 k-points) and 26 s (with a search for the band edges over many further k-points) on 16 vCPUs (Intel Xeon).", "Together these used 45 vCPU-minutes."]}}